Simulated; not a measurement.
{"formula": "LaCu2InO4", "space_group": "P-3m1", "property": "spin–orbit splittings at the band edges", "method": {"name": "r²SCAN with spin–orbit coupling", "program": "dft", "known_error": "In our tests on 11 semiconductors with no atom heavier than tellurium, r²SCAN's split-off energies were typically 5% under the measured ones (in Carrier and Wei, arXiv:cond-mat/0403409), while its gaps are usually too narrow, and its spin splittings have had only one test against measurement (Sakano et al., arXiv:1205.3005)."}, "notes": ["The bands, and so the gap, were made self-consistent with spin–orbit coupling, with no atom moved.", "The crystal has an inversion, which with time reversal keeps every level twofold, so no band's spins are split.", "The remaining notes are on the crystal's structure and ground state.", "r²SCAN binds monovalent Cu in oxides too weakly against divalent Cu and the metal, by about 0.1 eV for each Cu atom in our test against measurement. So it makes Cu₂O unstable against CuO and Cu, though the real one is stable.", "r²SCAN puts Cu's and Ag's filled d levels too high, so such a compound's gap is typically 0.8 to 1.5 eV too narrow, and can close."], "structure": {"cell": {"a": 3.607, "c": 11.379}, "sites": [["La", "1a", 0, 0, 0], ["Cu", "2d", "1/3", "2/3", 0.2604], ["In", "1b", 0, 0, 0.5], ["O", "2d", "1/3", "2/3", 0.1021], ["O", "2d", "1/3", "2/3", 0.4196]], "relaxed_in": "r²SCAN", "starting_structure": "a calculated one from the Open Quantum Materials Database"}, "values": {"r²SCAN_gap_without_the_coupling_eV": 0.69, "r²SCAN_gap_with_the_coupling_eV": 0.67, "valence_top_at": "H", "conduction_bottom_at": "Γ", "valence_spin_splitting_meV": 0, "valence_spin_splitting_coefficient_α_eV_Å": 0, "conduction_spin_splitting_meV": 0, "conduction_spin_splitting_coefficient_α_eV_Å": 0}, "ground_state": {"method": "r²SCAN", "program": "dft", "energy_above_hull_meV_per_atom": 131, "magnetic_order": "none"}, "notes_on_the_results": {"notes": ["Without the coupling, neither edge is a threefold level that lies clear of the other bands, so no split-off energy is given."]}, "run_times": {"this_property": ["r²SCAN+SOC single point with band energies (8 atoms, 144 k-points, with a search for the band edges over many further k-points): 11 s on 16 vCPUs (AMD EPYC)."]}}